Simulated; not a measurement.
{"formula": "PdGeAs4", "space_group": "P2_1/c", "property": "electric field gradients and quadrupole couplings", "method": {"name": "r²SCAN", "program": "dft", "known_error": "In our tests on 74 crystals, 83 quadrupole couplings of various elements lay typically 10% from the measured ones, and within 25% four times in five, though small ones can be far off."}, "notes": ["The gradients are for atoms at rest. Vzz is the tensor's principal value of largest size. A coupling is the size of eQVzz/h, for the isotope's tabulated quadrupole moment Q (Stone, IAEA, INDC(NDS)-0833, 2021). A site's number counts its element's sites in the structure's order."], "caution": "Some of these results are doubtful; see the notes after them.", "structure": {"cell": {"a": 6.147, "b": 6.146, "c": 6.156, "beta": 90.51}, "sites": [["Pd", "2a", 0, 0, 0], ["Ge", "2d", 0.5, 0, 0.5], ["As", "4e", 0.1039, 0.1189, 0.3826], ["As", "4e", 0.3782, 0.6077, 0.3919]], "relaxed_in": "r²SCAN", "starting_structure": "a calculated one from the Alexandria database"}, "values": {"sites": {"Pd": {"Vzz_1e21_V_per_m2": null}, "Ge": {"Vzz_1e21_V_per_m2": -0.98, "asymmetry": 0.11, "isotope": "73Ge", "quadrupole_coupling_size_MHz": 4.62, "highest_NQR_line_MHz": 0.769}, "As1": {"Vzz_1e21_V_per_m2": 4.46, "asymmetry": 0.81, "Vzz_axis": "at 21° to its shortest bond (to As)", "isotope": "75As", "quadrupole_coupling_size_MHz": 33.6, "highest_NQR_line_MHz": 18.5}, "As2": {"Vzz_1e21_V_per_m2": 4.07, "asymmetry": 0.92, "Vzz_axis": "towards a neighbouring As", "isotope": "75As", "quadrupole_coupling_size_MHz": 30.6, "highest_NQR_line_MHz": 17.3}}}, "ground_state": {"method": "r²SCAN", "program": "dft", "energy_above_hull_meV_per_atom": 81, "magnetic_order": "none"}, "notes_on_the_results": {"notes": ["In 10²¹ V/m², Vzz comes out as −1.24 (asymmetry 0.56) at Pd. That isn't given as a value, since it's what is left of large parts that cancel, on which our codes have disagreed.", "By Löwdin's projections, As1's p orbital along the axis of Vzz holds 1.04 electrons, and the two across it 1.17 each on average; As2's p orbital along the axis of Vzz holds 1.03 electrons, and the two across it 1.16 each on average. These counts move charge from anions to cations, so they compare only between sites with like neighbours, and to about 0.03 electron. In our tests an imbalance of under 0.2 electron followed the gradient poorly.", "At Ge, a coarser mesh of k-points may change the gradient by up to a quarter, or by 0.04 × 10²¹ V/m² where it is small.", "Where the asymmetry is near 1, Vzz's sign and axis say little."]}, "run_times": {"this_property": ["r²SCAN single point with electric field gradients, 2 runs (12 atoms): 8 s (360 k-points) and 16 s (896 k-points) on 16 vCPUs (AMD EPYC).", "r²SCAN single point (12 atoms, 360 k-points): 14 s on 16 vCPUs (AMD EPYC).", "Together these used 10 vCPU-minutes."]}}